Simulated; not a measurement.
{"formula": "Y8AsP4S3", "space_group": "R-3m", "property": "optical response and colour of a metal", "method": {"name": "r²SCAN", "program": "dft", "known_error": "In our tests on 21 metals, its reflectance near 633 nm missed the measured one by 4 percentage points in the median, but by 19 to 28 in copper, TiN and AuAl₂, and in an earlier test by 38 in VN."}, "notes": ["The spectrum is that of independent particles, without local fields or spin–orbit coupling. The free electrons' damping isn't calculated, but taken as 0.1 eV. The transitions between bands are smeared by 0.1 eV, and their lifetimes, which would smooth peaks and dips, are left out.", "A reflectance is a flat surface's at normal incidence, and the colour is that of its mirror reflection in daylight. They and ε are means over polarisations. The film is free-standing and has that mean ε, and the sunlight is AM1.5G. The sphere is far smaller than the wavelength, and a value for a range is a mean over photon energy.", "The lowest plasmon is taken as the first energy at which ε₁ rises through zero with an ε₂ under 2, or under 5 if that zero is sharp. The strongest peak of energy loss can lie far higher."], "values": {"unscreened_plasma_energy_of_free_electrons_eV": 4.56, "least_unscreened_plasma_energy_over_polarisations_eV": 4.45, "polarisation_of_plasmon_and_onset": "none, as they are those of the mean ε", "lowest_plasmon_eV": 1.55, "interband_onset_eV": null, "width_of_clear_window_above_plasmon_eV": 0.35, "reflectance_percent": {"450 nm": 28, "550 nm": 23, "633 nm": 18, "650 nm": 16}, "permittivity_at_633_nm": {"ε1": 5.6, "ε2": 1.8}, "interband_ε2": {"0.5 eV": 2.6, "0.75 eV": 0.87, "1 eV": 0.66, "1.25 eV": 0.64, "1.5 eV": 0.56, "2 eV": 2.0, "3 eV": 7.1, "5 eV": 7.8}, "colour_CIELAB": {"L*": 54, "a*": -2, "b*": -9, "C*": 9}, "sunlight_absorbed_by_an_opaque_piece_percent": 56, "daylight_through_a_10_nm_film_percent": 66, "width_of_hyperbolic_range_eV": 0.0, "absorption_of_a_small_sphere_in_water_um2_per_um3": {"400 to 700 nm": 8.5, "700 to 1350 nm": 24}, "mean_interband_ε2_from_800_to_2500_nm": 0.87}, "structure": {"cell": {"a": 7.98, "c": 19.579}, "sites": [["Y", "6c", 0, 0, 0.2469], ["Y", "18h", 0.1668, 0.8332, 0.5807], ["As", "3a", 0, 0, 0], ["P", "3b", 0, 0, 0.5], ["P", "9d", 0.5, 0, 0.5], ["S", "9e", 0.5, 0, 0]], "relaxed_in": "r²SCAN", "starting_structure": "a calculated one from the Alexandria database"}, "ground_state": {"method": "r²SCAN", "program": "dft", "energy_above_hull_meV_per_atom": 2, "magnetic_order": "none"}, "notes_on_the_results": {"notes": ["The free electrons' plasma energy is 4.56 eV (4.6 across c and 4.5 along c). With the transitions between bands, the lowest plasmon lies at 1.55 eV, where the mean ε₁ rises through zero and ε₂, with the free electrons' part, is 1.1. By axis, the lowest plasmons are: 1.56 eV across c and 1.52 eV along c.", "Up to 8 eV, the mean ε₂ of the transitions between bands has a local peak of 8.1 at 5.2 eV. It is already over 1 at 0.3 eV, the lowest energy that is looked at, so no onset is given. But it falls under 1 higher up. Counting only energies below 5 eV, it stays there longest from 0.72 eV, and that stretch ends at 1.90 eV. It stays under 1 from the plasmon up to 1.90 eV, which is a clear window of 0.35 eV.", "Between 0.5 and 5 eV, a small sphere of it in water absorbs with its most prominent peak at 1.35 eV, where its cross-section for each volume is 100 μm² per μm³ and ε is −3.6 + 1.2i for the polarisation that absorbs most. The sphere's plasmon needs ε₁ near −3.5 and a small ε₂.", "From 6.81 eV to 7.23 eV, ε₁ is negative for one polarisation and positive for another. But to count as hyperbolic it has to be larger in size than ε₂ in both, and no such range is 0.05 eV wide. Within that stretch it comes nearest at 7.00 eV, where ε is −0.83 + 7.6i across c and 0.30 + 6.7i along c."]}, "run_times": {"this_property": ["r²SCAN single point with independent-particle optics (16 atoms, 6×6×6 k-mesh, 213 bands, k·p interpolation between the k-points): 2.4 min on 4 vCPUs (AMD EPYC)."]}}